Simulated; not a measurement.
{"formula": "CeMgNi4", "space_group": "F-43m", "property": "plasma frequency and Fermi velocity", "method": {"name": "r²SCAN", "program": "The DFT code and BoltzTraP2 26.3.1", "known_error": "In our tests on 28 metals, its plasma frequencies missed the measured ones by 13% in the median and were mostly too high, most of all in the magnets Fe and FeSn, at 1.7 and 2.6 times the measured."}, "notes": ["BoltzTraP2 interpolated the bands from 220 irreducible k-points. The sums over the Fermi surface are at 300 K, without spin–orbit coupling. The plasma frequency is Drude's, unscreened. All electrons are taken to have one mean free path λ, which isn't calculated. Correlations that make electrons heavier are left out.", "Where Ce's 4f states lie at the Fermi level, their correlation can make the real velocity and plasma frequency far lower.", "The remaining notes are on the crystal's structure and ground state.", "r²SCAN leaves the 4f electron of trivalent Ce at the Fermi level, which can make an insulator a metal. A partly filled 4f shell has several states in r²SCAN, and a calculation can end in one that is up to 0.1 eV per atom above the lowest."], "caution": "Some of these results are doubtful; see the notes after them.", "structure": {"cell": {"a": 6.962}, "sites": [["Ce", "4a", 0, 0, 0], ["Mg", "4c", 0.25, 0.25, 0.25], ["Ni", "16e", 0.6236, 0.6236, 0.6236]], "relaxed_in": "r²SCAN", "starting_structure": "a calculated one from the Materials Project"}, "values": {"plasma_frequency_eV": 1.31, "rms_fermi_velocity_1e5_m_per_s": 1.96, "resistivity_times_mean_free_path_1e-16_ohm_m2": 59.0}, "ground_state": {"method": "r²SCAN", "program": "dft", "energy_above_hull_meV_per_atom": 0, "magnetic_order": "none"}, "notes_on_the_results": {"notes": ["On their own k-mesh, these sums have 0.24 states per eV and atom at the Fermi level.", "In this method it has few carriers, whose number rests on a slight overlap of the bands, so these figures are only rough."]}, "run_times": {"this_property": ["r²SCAN single point with band energies, 5 runs (6 atoms, 8×8×8 k-mesh): from 13 s (bands at 45 k-points) to 36 s (bands at 320 k-points) on 4 vCPUs (AMD EPYC), summing to 2.1 min.", "BoltzTraP2, band interpolation and Boltzmann transport, 3 runs (6 atoms, 9 bands): from 6 s (45 irreducible k-points) to 9 s (220 irreducible k-points) on 4 vCPUs (AMD EPYC), summing to 23 s.", "Together these used 10 vCPU-minutes."]}}